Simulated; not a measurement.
{"formula": "MoZnAl2", "space_group": "I4/mmm", "property": "Bader charges", "method": {"name": "r²SCAN, with Bader's analysis of the density", "program": "our DFT code", "known_error": "In our tests on over 100 crystals, our DFT code's and VASP's mean charges of an element differed by 0.01 e in the median, and by about 0.3 e at most, in perchlorates, where our DFT code's match a calculation with all the electrons."}, "notes": ["A Bader charge is not an oxidation state: in a salt it's usually smaller, and in an alloy it also counts how the atoms share the space.", "Our own script averages the atoms' charges, and gives any maximum of the density on a bond between two like atoms of a non-metal or metalloid to those atoms.", "Electrons between the atoms, as in an electride, count as an atom's unless the density has a maximum there."], "values": {"mean_charges_e": {"Mo": -1.47, "Zn": -0.35, "Al": 0.91}, "mean_basin_volumes_Å3": {"Mo": 23.3, "Zn": 14.2, "Al": 10.5}}, "structure": {"cell": {"a": 3.762, "c": 8.27}, "sites": [["Mo", "2a", 0, 0, 0], ["Zn", "2b", 0, 0, 0.5], ["Al", "4d", 0, 0.5, 0.25]], "relaxed_in": "r²SCAN", "starting_structure": "a calculated one from the Alexandria database"}, "ground_state": {"method": "r²SCAN", "program": "our DFT code", "energy_above_hull_meV_per_atom": 0, "magnetic_order": "none"}, "run_times": {"this_property": ["Our DFT code, r²SCAN single point with Bader charges (4 atoms, 3,888 k-points): 27 s on 4 vCPUs (AMD EPYC)."]}}